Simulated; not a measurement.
{"formula": "PdAsO4", "space_group": "Cm", "property": "electronic permittivity and Born charges", "method": {"name": "HSE06 perturbation theory, with the ions held, on the structure from r²SCAN, in its magnetic order", "program": "dft", "known_error": "In our tests of HSE06 on 15 magnetic insulators, beside four in which it gave no value or didn't finish, the electronic permittivity was typically 6% from the measured one, and no crystal's mean error was much over 10%, except in two compounds of Eu, whose values were 20 and 51% too high, but no tested crystal had a moment on a 4d or 5d metal."}, "notes": ["HSE06, or a U, can also open a gap in a crystal that is really a metal, and an insulator's response then doesn't apply to it.", "The indices and the reflectance, at normal incidence, hold well below the gap and above the vibrations, and the polarisability is by Clausius and Mossotti's relation. A single permittivity is a mean over directions, and the single index and the reflectance follow from the mean electronic permittivity. The principal indices are listed lowest first, and the birefringence is their spread.", "Tensors have x along a and y in the plane of a and b, and a Born tensor is that of the atom at its site's listed position, with a row for each direction of the field. An element's sites are numbered in the structure's order.", "The structure's stability wasn't tested in HSE06.", "The remaining notes are on the crystal's structure and ground state.", "Without a U, r²SCAN can turn an insulating oxide or halide with moments into a metal.", "r²SCAN can give a metal moments that are too large, or that the real one lacks, and can choose the wrong order."], "caution": "Some of these results are doubtful; see the notes after them.", "structure": {"cell": {"a": 8.878, "b": 6.416, "c": 5.896, "beta": 128.17}, "sites": [["Pd", "2a", 0, 0, 0], ["Pd", "2a", 0.4943, 0, 0.2449], ["As", "2a", 0.0525, 0, 0.542], ["As", "2a", 0.5106, 0, 0.7398], ["O", "2a", 0.3038, 0, 0.7757], ["O", "2a", 0.3306, 0, 0.3609], ["O", "2a", 0.6542, 0, 0.1125], ["O", "2a", 0.6892, 0, 0.6889], ["O", "4b", 0.0052, 0.186, 0.7249], ["O", "4b", 0.4981, 0.3169, 0.2683]], "relaxed_in": "r²SCAN", "starting_structure": "a calculated one from the Open Quantum Materials Database"}, "values": {"electronic_permittivity": 7.19, "refractive_index": 2.68, "principal_refractive_indices": [2.412, 2.601, 2.996], "birefringence": 0.584, "reflectance_below_the_gap": 0.209, "electronic_polarisability_Å3_per_formula_unit": 10.6, "electronic_permittivity_tensor": [[6.76, 0, 0.01], [0, 5.82, 0], [0.01, 0, 8.98]], "born_charges_e": [{"site": "Pd1", "mean": 2.87, "tensor": [[3.18, 0, -0.35], [0, 1.16, 0], [-1.04, 0, 4.28]]}, {"site": "Pd2", "mean": 2.48, "tensor": [[2.47, 0, -1.5], [0, 3.26, 0], [-0.99, 0, 1.71]]}, {"site": "As1", "mean": 4.71, "tensor": [[5.48, 0, -0.76], [0, 3.47, 0], [-0.4, 0, 5.19]]}, {"site": "As2", "mean": 5.26, "tensor": [[4.87, 0, -2.03], [0, 6.45, 0], [-0.22, 0, 4.47]]}, {"site": "O1", "mean": -2.19, "tensor": [[-2.84, 0, -0.28], [0, -1.05, 0], [-0.46, 0, -2.67]]}, {"site": "O2", "mean": -2.07, "tensor": [[-2.47, 0, -0.01], [0, -1.0, 0], [0.23, 0, -2.75]]}, {"site": "O3", "mean": -1.78, "tensor": [[-2.36, 0, 0.87], [0, -1.1, 0], [0.61, 0, -1.86]]}, {"site": "O4", "mean": -1.49, "tensor": [[-2.31, 0, 1.06], [0, -1.12, 0], [-0.71, 0, -1.04]]}, {"site": "O5", "mean": -2.15, "tensor": [[-1.86, -0.21, 0.97], [0.13, -2.71, -0.01], [0.94, 0.66, -1.88]]}, {"site": "O6", "mean": -1.75, "tensor": [[-1.15, 0.04, 0.54], [-0.21, -2.31, 0.01], [0.55, 0.92, -1.79]]}]}, "ground_state": {"method": "r²SCAN", "program": "dft", "energy_above_hull_meV_per_atom": 90, "magnetic_order": "antiferromagnetic"}, "notes_on_the_results": {"notes": ["The crystal has no gap in r²SCAN, and a separate run found one of 1.23 eV in HSE06.", "Where the gap without exact exchange is narrow or closed, as it is here, HSE06's electronic permittivity can be far off.", "The remaining notes are on the crystal's structure and ground state.", "The crystal's relaxation began in space group I4_1md with 12 atoms in the primitive cell, and didn't keep that symmetry.", "Against the structure on which the magnetic orders were first compared, the lowest one's relaxation strains the crystal by up to 8.5% and shifts atoms by up to 0.32 Å."]}, "run_times": {"this_property": ["HSE06 single point (24 atoms, 36 k-points, spin-polarised): 84 s on 16 vCPUs (Intel Xeon).", "HSE06 DFPT permittivity and Born charges with their ground state (24 atoms, 36 k-points, further k-points of its own for the field's response, spin-polarised): 28 min on 32 vCPUs (Intel Xeon).", "Together these used 15 vCPU-hours."]}}